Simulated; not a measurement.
{"formula": "MgRh2PdC", "space_group": "P4/mmm", "property": "optical response and colour of a metal", "method": {"name": "r²SCAN", "program": "dft", "known_error": "In our tests on 21 metals, its reflectance near 633 nm missed the measured one by 4 percentage points in the median, but by 19 to 28 in copper, TiN and AuAl₂, and in an earlier test by 38 in VN."}, "notes": ["The spectrum is that of independent particles, without local fields or spin–orbit coupling. The free electrons' damping isn't calculated, but taken as 0.1 eV. The transitions between bands are smeared by 0.1 eV, and their lifetimes, which would smooth peaks and dips, are left out.", "A reflectance is a flat surface's at normal incidence, and the colour is that of its mirror reflection in daylight. They and ε are means over polarisations. The film is free-standing and has that mean ε, and the sunlight is AM1.5G. The sphere is far smaller than the wavelength, and a value for a range is a mean over photon energy.", "The lowest plasmon is taken as the first energy at which ε₁ rises through zero with an ε₂ under 2, or under 5 if that zero is sharp. The strongest peak of energy loss can lie far higher. Over 8 eV ε₁ often grazes zero, so the plasmon can be many eV wide, and another zero could have counted. Its energy hasn't been tested against measurement."], "structure": {"cell": {"a": 4.016, "c": 4.165}, "sites": [["Mg", "1a", 0, 0, 0], ["Rh", "2e", 0, 0.5, 0.5], ["Pd", "1c", 0.5, 0.5, 0], ["C", "1d", 0.5, 0.5, 0.5]], "relaxed_in": "r²SCAN", "starting_structure": "a calculated one from the Alexandria database"}, "values": {"unscreened_plasma_energy_of_free_electrons_eV": 2.36, "least_unscreened_plasma_energy_over_polarisations_eV": 2.25, "polarisation_of_plasmon_and_onset": "along c", "lowest_plasmon_eV": 13.87, "interband_onset_eV": null, "reflectance_percent": {"450 nm": 47, "550 nm": 57, "633 nm": 60, "650 nm": 61}, "permittivity_at_633_nm": {"ε1": -4.4, "ε2": 23}, "interband_ε2": {"0.5 eV": 41, "0.75 eV": 41, "1 eV": 38, "1.25 eV": 36, "1.5 eV": 34, "2 eV": 22, "3 eV": 12, "5 eV": 5.4}, "plasmonic_quality_−ε1/ε2_at_633_nm": 0.19, "colour_CIELAB": {"L*": 80, "a*": 0, "b*": 9, "C*": 9}, "sunlight_absorbed_by_an_opaque_piece_percent": 42, "daylight_through_a_10_nm_film_percent": 25, "width_of_hyperbolic_range_eV": 0.0, "absorption_of_a_small_sphere_in_water_um2_per_um3": {"400 to 700 nm": 18, "700 to 1350 nm": 3.7}, "mean_interband_ε2_from_800_to_2500_nm": 38}, "ground_state": {"method": "r²SCAN", "program": "dft", "energy_above_hull_meV_per_atom": 59, "magnetic_order": "none"}, "notes_on_the_results": {"notes": ["The free electrons' plasma energy is 2.36 eV (2.2 across c and 2.6 along c). The plasmon is given for light polarised along c, where the crystal conducts best. That polarisation's ε₁ first rises through zero at 0.30 eV, but with an ε₂ of 37 that is too damped to count as a plasmon. The lowest zero that is sharp, or has little loss, is the plasmon at 13.87 eV.", "Up to 8 eV, the mean ε₂ of the transitions between bands has local peaks of 6.5 at 5.8 eV and 6.0 at 7.2 eV. For light polarised along c, the ε₂ of the transitions between bands is already over 1 at 0.3 eV, the lowest energy that is looked at, so no onset is given. A clear window, in which it stays under 1 just above the plasmon, is looked for only where the plasmon lies under 5 eV.", "Between 0.5 and 5 eV, a small sphere of it in water absorbs with its most prominent peak at 4.48 eV, where its cross-section for each volume is 64 μm² per μm³ and ε is −0.83 + 6.1i for the polarisation that absorbs most. The sphere's plasmon needs ε₁ near −3.5 and a small ε₂.", "From 3.25 eV to 3.97 eV, ε₁ is negative for one polarisation and positive for another, and that is the widest of several such stretches. But to count as hyperbolic it has to be larger in size than ε₂ in both, and no such range is 0.05 eV wide. Within that stretch it comes nearest at 3.44 eV, where ε is −3.4 + 12i across c and 1.2 + 7.4i along c."]}, "run_times": {"this_property": ["r²SCAN single point with independent-particle optics (5 atoms, 864 k-points, 71 bands, k·p interpolation between the k-points): 64 s on 4 vCPUs (Intel Xeon)."]}}